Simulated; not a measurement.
{"formula": "K3AuSn4", "space_group": "Pmmn", "property": "Bader charges", "method": {"name": "r²SCAN, with Bader's analysis of the density", "program": "our DFT code", "known_error": "In our tests on over 100 crystals, our DFT code's and VASP's mean charges of an element differed by 0.01 e in the median, and by about 0.3 e at most, in perchlorates, where our DFT code's match a calculation with all the electrons."}, "notes": ["A Bader charge is not an oxidation state: in a salt it's usually smaller, and in an alloy it also counts how the atoms share the space.", "Our own script averages the atoms' charges, and gives any maximum of the density on a bond between two like atoms of a non-metal or metalloid to those atoms.", "The values leave out spin–orbit coupling.", "The remaining notes are on the crystal's structure and ground state.", "In an intermetallic compound, boride, carbide or silicide of a transition metal, the gap in r²SCAN can be too wide as well as too narrow."], "structure": {"origin_choice": 2, "cell": {"a": 6.995, "b": 12.625, "c": 6.582}, "sites": [["K", "2a", 0.25, 0.25, 0.0616], ["K", "4e", 0.25, 0.005, 0.6698], ["Au", "2b", 0.25, 0.75, 0.8142], ["Sn", "4e", 0.25, 0.6268, 0.1665], ["Sn", "4f", 0.5257, 0.25, 0.5391]], "relaxed_in": "r²SCAN", "starting_structure": "a calculated one from the Materials Project"}, "values": {"mean_charges_e": {"K": 0.78, "Au": -0.92, "Sn": -0.36}, "mean_basin_volumes_Å3": {"K": 25.2, "Au": 34.3, "Sn": 45.2}}, "ground_state": {"method": "r²SCAN", "program": "our DFT code", "energy_above_hull_meV_per_atom": 0, "magnetic_order": "none"}, "run_times": {"this_property": ["Our DFT code, r²SCAN single point with Bader charges (16 atoms, 64 k-points): 57 s on 4 vCPUs (AMD EPYC)."]}}